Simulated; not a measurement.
{"formula": "NaCaZnScSi4O12", "space_group": "C2", "property": "refractive index and optical absorption", "method": {"name": "r²SCAN by independent particles, moved to HSE06's gap, without excitons, local fields, phonons or spin–orbit coupling", "program": "dft", "known_error": "In our tests on 54 crystals with direct gaps over 1.2 eV, it missed the refractive index measured below the gap by 3% on average, while Abbe numbers were about a quarter too high, and absorption near the edge was often only half the measured."}, "notes": ["The onsets share the error of HSE06's gap. In our tests on 19 crystals other than halides to which it gave over 6 eV, HSE06 missed the measured gap, mostly an edge of absorption, by 0.65 eV on average, and was usually too narrow.", "The remaining notes are on the crystal's structure and ground state.", "The gap in r²SCAN is typically 20 to 30% too narrow, by our tests."], "values": {"refractive_index_at_long_wavelengths": 1.69, "electronic_permittivity": 2.86, "refractive_index_at_589_nm": 1.71, "refractive_index_at_589_nm_by_polarisation": {"at 26° from c": 1.69, "along b": 1.71, "at 42° from a": 1.72}, "birefringence_at_long_wavelengths": 0.029, "birefringence_at_589_nm": 0.03, "abbe_number": 65, "onset_of_direct_absorption_at_1_per_μm_eV": 6.91, "onset_above_band_gap_eV": 0.29, "onset_of_direct_absorption_at_10_per_μm_eV": 7.37, "direct_absorption_at_589_nm_per_μm": 0, "efficiency_of_an_ideal_solar_cell_0.5_μm_thick_by_direct_absorption_percent": 0.0}, "structure": {"cell": {"a": 9.832, "b": 8.977, "c": 5.295, "beta": 106.19}, "sites": [["Na", "2a", 0, -0.0004, 0], ["Ca", "2b", 0, 0.3959, 0.5], ["Zn", "2a", 0, 0.5994, 0], ["Sc", "2b", 0, 0.7975, 0.5], ["Si", "4c", 0.2111, 0.1075, 0.511], ["Si", "4c", 0.2112, 0.2887, 0.0131], ["O", "4c", 0.1176, 0.6108, 0.4011], ["O", "4c", 0.1183, 0.7808, 0.8939], ["O", "4c", 0.1379, 0.4462, 0.9278], ["O", "4c", 0.1411, 0.9477, 0.4368], ["O", "4c", 0.149, 0.2151, 0.2473], ["O", "4c", 0.1505, 0.1859, 0.7408]], "relaxed_in": "r²SCAN", "starting_structure": "a calculated one from the Materials Project"}, "ground_state": {"method": "r²SCAN", "program": "dft", "energy_above_hull_meV_per_atom": 4, "magnetic_order": "none"}, "notes_on_the_results": {"notes": ["Every transition is moved up by 1.15 eV, which makes the least direct gap 6.82 eV, as in HSE06. The band gap in HSE06 is 6.62 eV, and without phonons nothing is absorbed between the two.", "The transition across r²SCAN's least direct gap, at Γ, is weak: its Kane energy 2|p|²/m is 0.76 eV, as a mean over polarisations. The first transition at that point whose mean Kane energy is 1 eV or more lies 0.38 eV higher.", "Some polarisation reaches 1 per μm at 6.85 eV, and at 6.99 eV all of them do, a spread of 0.14 eV. The first polarisation lies at 20° from c and the last along b, 90° apart.", "Up to 14 eV, the mean ε₂, smoothed by 0.1 eV, has peaks of 1.7 at 7.9 eV and 3.3 at 11.0 eV."]}, "run_times": {"this_property": ["HSE06 single point with band energies (20 atoms, 30 k-points, bands at 6 k-points): 25 s on 16 vCPUs (Intel Xeon).", "r²SCAN single point with independent-particle optics (20 atoms, 75 k-points, 131 bands, k·p interpolation between the k-points): 56 s on 4 vCPUs (AMD EPYC).", "r²SCAN single point with independent-particle optics (20 atoms, 75 k-points, 1 k-point for the optics, 48 empty bands): 27 s on 4 vCPUs (AMD EPYC).", "Together these used 12 vCPU-minutes."]}}